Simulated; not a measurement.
{"formula": "NbFeRuPt", "space_group": "Pmmm", "property": "plasma frequency and Fermi velocity", "method": {"name": "r²SCAN", "program": "The DFT code and BoltzTraP2 26.3.1", "known_error": "In our tests on 28 metals, its plasma frequencies missed the measured ones by 13% in the median and were mostly too high, most of all in the magnets Fe and FeSn, at 1.7 and 2.6 times the measured."}, "notes": ["BoltzTraP2 interpolated the bands from 546 irreducible k-points. The sums over the Fermi surface are at 300 K, without spin–orbit coupling. The plasma frequency is Drude's, unscreened. All electrons are taken to have one mean free path λ, which isn't calculated. Correlations that make electrons heavier are left out.", "These are the figures of the magnetic order that is given, and can change much with that order.", "The remaining notes are on the crystal's structure and ground state.", "r²SCAN puts the magnetic metals Cr, Fe and Co too low in energy beside many of their compounds, so one that has been made can seem unstable, most of all where that element is among its competing phases.", "r²SCAN can give a metal moments that are too large, or that the real one lacks, and can choose the wrong order."], "values": {"plasma_frequency_eV": 4.86, "rms_fermi_velocity_1e5_m_per_s": 5.38, "resistivity_times_mean_free_path_1e-16_ohm_m2": 12.4, "lowest_plasma_frequency_eV": 4.77, "highest_plasma_frequency_eV": 4.94, "resistivity_times_mean_free_path_along_best_axis_1e-16_ohm_m2": 12.1, "resistivity_times_mean_free_path_along_worst_axis_1e-16_ohm_m2": 12.5, "spin_polarisation_of_current_percent": -46}, "structure": {"cell": {"a": 3.723, "b": 3.83, "c": 4.089}, "sites": [["Nb", "1a", 0, 0, 0], ["Fe", "1g", 0, 0.5, 0.5], ["Ru", "1f", 0.5, 0.5, 0], ["Pt", "1d", 0.5, 0, 0.5]], "relaxed_in": "r²SCAN", "starting_structure": "a calculated one from the Alexandria database"}, "ground_state": {"method": "r²SCAN", "program": "dft", "energy_above_hull_meV_per_atom": 55, "magnetic_order": "ferromagnetic"}, "notes_on_the_results": {"notes": ["The plasma frequency is 4.94 eV along c, 4.88 along a and 4.77 along b, with a root mean square of 4.86.", "The resistivity times λ is 12.1 × 10⁻¹⁶ Ω m² along c, 12.5 along b and 12.5 along a, with a harmonic mean of 12.4.", "The mean plasma frequency is 2.53 eV for the majority spin and 4.15 eV for the minority spin, which add in squares. In these sums the two spins have 0.09 and 0.37 states per eV and atom, with root-mean-square velocities of 6.42 and 5.11 × 10⁵ m/s. With one relaxation time, the current's spin polarisation is 46%, in favour of the minority spin."]}, "run_times": {"this_property": ["r²SCAN single point with band energies, 3 runs (4 atoms, 3,640 k-points, spin-polarised): from 16 s (bands at 220 k-points) to 20 s (bands at 320 k-points) on 16 vCPUs (AMD EPYC), summing to 55 s.", "BoltzTraP2, band interpolation and Boltzmann transport, 2 runs (4 atoms, 11 bands): 15 s (220 irreducible k-points) and 18 s (546 irreducible k-points) on 4 vCPUs (AMD EPYC).", "Together these used 17 vCPU-minutes."]}}